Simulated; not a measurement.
{"material": "amorphous SiO₂/largely crystalline HfO₂ with an oxide layer of 75% Sc and 25% P", "family": "dipole layers between amorphous silica and largely crystalline hafnia", "design": {"dopant": "P", "codopant": "Sc", "share": 75}, "added_cations_1e14_per_cm2": {"P": 1.81, "Sc": 5.44}, "method": "Learned potentials made this structure. NEP89 quenched the two films, and PET-MAD relaxed them, and then, with every mass set to 25 u, melted the middle of the stack at 5000 K, held it at 3200 K for 4.5 ps, cooled it to 1400 K in 9 ps and then to 100 K, and relaxed it. r²SCAN at 500 eV (PAW, Γ point, dipole correction) then relaxed it for up to 12 steps, towards 0.12 eV/Å. Atoms tagged 0 stayed where the potentials put them, and those tagged 2 moved as one body. The undoped stacks' and crystalline oxides' values were calculated beforehand in the DFT code, with the same PAW files. A threshold shift is the vacuum step of a blank, which is the same stack with a layer of HfO₂, less this stack's. In trials with P alone, no chain of bonds joined the silica to the hafnia in 3 of 16 cells. The shift of such a cell is that of two separate faces with the oxide between them, and not of a bonded gate stack.", "check_against_measurements": "This method missed its check: for six elements, differences between mean shifts were 0.32 V off, where 0.25 was allowed and predicting no change gives 0.44. That supports a large change's direction, and not its size. The other quantities are unchecked. No measured shift was compared for P. Measured with Sc alone, in other stacks: −0.05 V for a whole film of its oxide, with fixed charge taken out (Adachi et al., ECS Transactions 11(4), 157, 2007).", "limits": "There is no silicon channel, gate metal or fixed charge, and the layer was put at the interface by hand. The potentials have no explicit long-range electrostatics. PET-MAD's energies favour large dipoles more than r²SCAN's do, so it probably exaggerates differences between layers. The slab's free faces can set its gap. The melt's height is fixed by an assumed volume for each oxide, which the added thickness mostly repeats.", "note": "This is one small glass. Its step scatters from glass to glass by 0.6 to 1.2 V, depending on the layer, so only the mean of many is a prediction. A state's shares are as the DFT code divides it among the atoms, and another division would give other shares.", "zero_of_the_shifts": "The blank only adds HfO₂ to HfO₂, which should shift nothing, yet its vacuum step lies 0.26 ± 0.05 V from that of the stack with no layer, for an unknown cause. So the zero of these shifts is unsure by about that much, and those from the blank were mostly more negative than the measured ones. This layer's mean shift is negative from the blank and positive from the stack with no layer, so the calculation doesn't show which way it moves a threshold.", "threshold_shift_of_all_cells_V": {"mean": -0.219, "standard_error": 0.077, "cells": 128, "mean_from_the_stack_with_no_layer": 0.046}, "r2SCAN": {"vacuum_step_hafnia_less_silica_eV": -1.603, "slab_gap_eV": 4.372, "highest_filled_state_shares": {"Si": 0.0, "O": 0.95, "Hf": 0.05, "Sc": 0.0, "P": 0.0}, "lowest_empty_state_shares": {"Si": 0.0, "O": 0.38, "Hf": 0.52, "Sc": 0.09, "P": 0.0}, "threshold_shift_V": 0.21, "largest_force_left_eV_per_angstrom": 0.12, "dopants": {"P": {"effective_coordination_number": 3.97, "oxygen_bond_angstrom": 1.535, "share_of_its_oxygens_on_Si": 0.12, "share_of_its_oxygens_on_Hf": 0.75}, "Sc": {"effective_coordination_number": 5.0, "oxygen_bond_angstrom": 2.073, "share_of_its_oxygens_on_Si": 0.32, "share_of_its_oxygens_on_Hf": 0.68}}, "Si_O_Si_bridges": 44, "oxygens_on_one_Si": 8, "O_O_bonds": 0}, "structure_from_the_learned_potentials": {"cell_angstrom": [10.5, 10.5, 29.0], "elements": "Si O O O O O O O O O Si Si O Si O O O O O Si O O Si Si Si O O Si O O O O O Si Si Si Si O O O Si O Si O O Si O Si O O O O O O O Si Si O O Si O Si Si O O Si O O O O O Si Hf Hf O Hf Hf O O O Hf O Hf O O O O O O O O O O O Hf Hf O O O O O O O O O O O Hf O O O Hf O Hf Hf O Hf O O Hf O Hf Hf O O Hf O O Hf O O Hf Hf O Hf O O O Hf O Hf O O Hf O O O O Sc Sc O O O P O P O O O O Sc Sc Sc O O Sc", "tags": "0100100000001111101000011001101000111101010101101010101100100110000111101112121222122222222111221122211212211212121112121222111221112121111212211111111111111111111111", "positions_angstrom": [[1.001, 0.464, 6.286], [0.942, 9.089, 9.888], [0.733, 9.462, 5.66], [10.414, 1.648, 5.945], [2.562, 6.883, 10.344], [9.079, 9.995, 8.624], [3.467, 5.588, 7.498], [7.79, 6.24, 5.298], [2.524, 7.428, 5.673], [0.857, 7.606, 7.611], [3.625, 1.691, 6.75], [9.263, 5.832, 5.881], [7.425, 3.903, 12.962], [4.282, 9.343, 11.596], [9.394, 2.243, 12.392], [0.448, 1.817, 14.864], [10.377, 6.338, 9.798], [1.061, 4.887, 7.848], [4.56, 0.158, 12.476], [0.24, 6.236, 8.241], [2.949, 3.075, 7.237], [9.174, 3.035, 7.978], [0.988, 7.881, 6.009], [6.506, 5.538, 10.283], [2.712, 5.362, 10.994], [4.939, 6.402, 5.35], [7.831, 2.153, 5.92], [10.175, 0.915, 11.874], [1.241, 4.921, 11.53], [4.55, 7.909, 7.43], [4.888, 1.658, 10.362], [6.599, 3.22, 7.978], [0.977, 0.293, 7.892], [2.572, 4.368, 8.111], [7.885, 2.651, 11.996], [0.116, 10.295, 9.169], [0.079, 6.042, 11.388], [7.423, 8.889, 10.494], [10.41, 6.859, 5.288], [6.921, 6.319, 11.68], [3.802, 6.824, 6.465], [7.936, 2.606, 10.356], [9.294, 2.764, 6.354], [7.778, 4.944, 9.484], [5.089, 1.95, 6.082], [6.916, 7.985, 11.796], [2.954, 4.35, 9.71], [7.906, 3.385, 8.955], [4.521, 2.686, 12.919], [3.947, 0.714, 7.983], [7.993, 0.159, 18.04], [9.305, 6.053, 7.505], [10.496, 0.966, 10.289], [6.349, 5.993, 7.46], [3.576, 5.441, 12.409], [5.182, 1.54, 11.964], [7.565, 9.588, 8.954], [6.233, 4.165, 5.523], [0.617, 7.485, 11.974], [6.339, 5.727, 5.853], [6.504, 0.295, 8.728], [4.949, 0.486, 9.229], [1.702, 8.15, 10.964], [2.498, 0.951, 5.838], [7.126, 8.416, 7.935], [6.422, 2.822, 6.391], [9.533, 4.225, 5.629], [9.356, 5.588, 12.233], [5.69, 6.812, 9.651], [5.566, 4.355, 10.797], [4.488, 9.63, 10.001], [5.906, 7.376, 8.165], [4.031, 0.552, 18.088], [9.062, 3.582, 19.472], [9.424, 10.117, 12.365], [8.822, 7.091, 23.283], [5.727, 5.529, 16.512], [1.818, 8.345, 21.698], [2.229, 0.844, 19.001], [1.822, 0.37, 21.893], [3.571, 9.757, 22.182], [5.321, 8.345, 21.7], [5.302, 3.52, 19.467], [0.074, 5.941, 23.706], [3.571, 3.134, 23.654], [8.821, 5.618, 21.897], [0.071, 8.381, 23.655], [5.319, 3.094, 21.697], [7.067, 3.133, 23.653], [7.07, 8.383, 23.658], [3.572, 0.694, 23.707], [9.952, 4.799, 15.177], [5.1, 1.622, 19.274], [8.562, 7.444, 18.306], [3.571, 4.506, 22.182], [0.071, 9.756, 22.185], [5.692, 3.917, 17.63], [7.506, 5.778, 15.746], [0.072, 3.133, 23.651], [7.07, 0.694, 23.712], [1.822, 3.096, 21.697], [6.936, 9.254, 20.032], [0.25, 4.5, 20.057], [3.572, 5.943, 23.709], [2.332, 9.222, 17.439], [8.82, 8.345, 21.7], [5.323, 0.37, 21.893], [1.497, 2.572, 19.65], [2.732, 0.871, 14.511], [5.32, 5.62, 21.894], [4.846, 4.424, 14.838], [7.071, 9.756, 22.187], [1.517, 3.593, 17.88], [1.823, 7.09, 23.28], [8.757, 9.101, 19.189], [9.69, 7.626, 15.338], [0.822, 8.388, 16.178], [8.82, 0.369, 21.898], [4.179, 1.712, 16.546], [5.322, 1.841, 23.281], [3.385, 4.264, 19.865], [8.821, 1.841, 23.282], [5.32, 7.091, 23.283], [7.069, 5.944, 23.707], [3.762, 9.628, 20.069], [0.257, 3.356, 16.201], [7.155, 4.163, 20.031], [0.072, 0.694, 23.708], [1.822, 1.843, 23.28], [3.306, 5.672, 16.988], [9.37, 4.329, 17.679], [1.948, 9.061, 19.427], [7.07, 4.507, 22.182], [3.009, 7.293, 19.217], [0.072, 4.506, 22.181], [4.792, 6.948, 15.345], [1.143, 0.938, 12.648], [5.492, 6.798, 18.142], [2.12, 5.566, 18.506], [1.824, 5.621, 21.89], [3.726, 2.662, 14.922], [3.567, 8.384, 23.652], [8.82, 3.095, 21.698], [5.28, 8.25, 19.503], [9.504, 1.811, 16.935], [7.737, 8.096, 13.17], [0.705, 9.854, 14.604], [4.974, 9.301, 17.796], [9.182, 6.201, 16.875], [5.411, 4.575, 12.723], [0.73, 6.792, 17.608], [6.768, 1.507, 12.291], [2.746, 8.972, 11.869], [9.006, 0.367, 16.892], [2.306, 7.494, 15.292], [1.268, 0.736, 14.184], [8.464, 10.479, 15.523], [0.085, 9.439, 20.038], [10.103, 9.81, 17.332], [10.173, 1.958, 19.614], [9.064, 9.2, 14.048], [8.535, 5.451, 13.929], [3.15, 5.787, 14.724], [5.337, 8.25, 12.081], [2.192, 3.86, 15.169], [3.824, 7.773, 16.851]]}, "structure_after_r2SCAN": {"cell_angstrom": [10.5, 10.5, 29.0], "elements": "Si O O O O O O O O O Si Si O Si O O O O O Si O O Si Si Si O O Si O O O O O Si Si Si Si O O O Si O Si O O Si O Si O O O O O O O Si Si O O Si O Si Si O O Si O O O O O Si Hf Hf O Hf Hf O O O Hf O Hf O O O O O O O O O O O Hf Hf O O O O O O O O O O O Hf O O O Hf O Hf Hf O Hf O O Hf O Hf Hf O O Hf O O Hf O O Hf Hf O Hf O O O Hf O Hf O O Hf O O O O Sc Sc O O O P O P O O O O Sc Sc Sc O O Sc", "tags": "0100100000001111101000011001101000111101010101101010101100100110000111101112121222122222222111221122211212211212121112121222111221112121111212211111111111111111111111", "positions_angstrom": [[1.001, 0.464, 6.286], [0.916, 9.151, 9.917], [0.733, 9.462, 5.66], [10.414, 1.648, 5.945], [2.533, 6.932, 10.296], [9.079, 9.995, 8.624], [3.467, 5.588, 7.498], [7.79, 6.24, 5.298], [2.524, 7.428, 5.673], [0.857, 7.606, 7.611], [3.625, 1.691, 6.75], [9.263, 5.832, 5.881], [7.412, 3.897, 12.903], [4.28, 9.351, 11.586], [9.41, 2.291, 12.342], [0.541, 1.948, 14.714], [10.388, 6.389, 9.781], [1.061, 4.887, 7.848], [4.58, 0.165, 12.46], [0.24, 6.236, 8.241], [2.949, 3.075, 7.237], [9.174, 3.035, 7.978], [0.988, 7.881, 6.009], [6.528, 5.538, 10.239], [2.708, 5.413, 10.94], [4.939, 6.402, 5.35], [7.831, 2.153, 5.92], [10.219, 1.014, 11.75], [1.258, 4.965, 11.521], [4.55, 7.909, 7.43], [4.902, 1.654, 10.341], [6.599, 3.22, 7.978], [0.977, 0.293, 7.892], [2.572, 4.368, 8.111], [7.885, 2.639, 11.967], [0.102, 10.333, 9.157], [0.086, 6.064, 11.353], [7.413, 8.885, 10.48], [10.41, 6.859, 5.288], [6.88, 6.303, 11.676], [3.802, 6.824, 6.465], [7.911, 2.58, 10.333], [9.294, 2.764, 6.354], [7.82, 4.949, 9.477], [5.089, 1.95, 6.082], [6.905, 7.983, 11.773], [2.954, 4.366, 9.701], [7.906, 3.385, 8.955], [4.571, 2.734, 12.823], [3.947, 0.714, 7.983], [8.046, 0.36, 17.75], [9.305, 6.053, 7.505], [10.506, 1.098, 10.167], [6.349, 5.993, 7.46], [3.61, 5.519, 12.313], [5.21, 1.533, 11.931], [7.565, 9.588, 8.954], [6.233, 4.165, 5.523], [0.612, 7.499, 11.971], [6.339, 5.727, 5.853], [6.504, 0.295, 8.728], [4.951, 0.48, 9.218], [1.684, 8.189, 10.956], [2.498, 0.951, 5.838], [7.126, 8.416, 7.935], [6.422, 2.822, 6.391], [9.533, 4.225, 5.629], [9.307, 5.572, 12.069], [5.706, 6.824, 9.651], [5.583, 4.344, 10.697], [4.486, 9.626, 9.992], [5.906, 7.376, 8.165], [4.223, 0.702, 17.888], [9.212, 3.722, 19.179], [9.498, 10.178, 12.177], [8.98, 7.278, 22.979], [5.796, 5.677, 16.279], [1.976, 8.532, 21.395], [2.409, 1.027, 18.758], [1.98, 0.557, 21.589], [3.729, 9.944, 21.878], [5.479, 8.532, 21.397], [5.454, 3.691, 19.185], [0.232, 6.128, 23.402], [3.729, 3.321, 23.35], [8.979, 5.805, 21.593], [0.229, 8.568, 23.351], [5.478, 3.281, 21.393], [7.225, 3.32, 23.349], [7.228, 8.57, 23.354], [3.73, 0.881, 23.403], [10.019, 4.988, 14.929], [5.333, 1.789, 19.013], [8.672, 7.68, 18.071], [3.729, 4.693, 21.878], [0.229, 9.943, 21.881], [5.819, 4.038, 17.343], [7.591, 5.965, 15.576], [0.23, 3.32, 23.348], [7.228, 0.881, 23.408], [1.98, 3.283, 21.393], [7.08, 9.464, 19.75], [0.398, 4.672, 19.764], [3.73, 6.13, 23.406], [2.468, 9.416, 17.19], [8.978, 8.532, 21.397], [5.481, 0.556, 21.589], [1.671, 2.764, 19.352], [2.81, 1.023, 14.341], [5.478, 5.807, 21.59], [4.896, 4.556, 14.662], [7.229, 9.943, 21.883], [1.645, 3.784, 17.598], [1.981, 7.277, 22.977], [8.901, 9.348, 18.906], [9.791, 7.835, 15.186], [0.944, 8.601, 15.974], [8.978, 0.556, 21.594], [4.269, 1.89, 16.372], [5.48, 2.028, 22.977], [3.525, 4.431, 19.578], [8.979, 2.028, 22.978], [5.479, 7.278, 22.979], [7.228, 6.131, 23.403], [3.94, 9.812, 19.771], [0.34, 3.564, 15.958], [7.306, 4.342, 19.736], [0.23, 0.88, 23.404], [1.98, 2.03, 22.976], [3.411, 5.851, 16.743], [9.539, 4.564, 17.44], [2.102, 9.246, 19.165], [7.228, 4.694, 21.878], [3.168, 7.476, 18.948], [0.23, 4.693, 21.878], [4.876, 7.085, 15.074], [1.206, 1.081, 12.472], [5.616, 6.936, 17.886], [2.235, 5.761, 18.269], [1.982, 5.808, 21.587], [3.768, 2.82, 14.775], [3.725, 8.571, 23.348], [8.978, 3.282, 21.395], [5.448, 8.415, 19.214], [9.488, 2.08, 16.69], [7.786, 8.096, 13.106], [0.788, 9.998, 14.388], [5.135, 9.447, 17.508], [9.288, 6.425, 16.65], [5.438, 4.629, 12.609], [0.86, 7.013, 17.402], [6.793, 1.472, 12.275], [2.745, 8.984, 11.868], [9.064, 0.608, 16.619], [2.389, 7.67, 15.075], [1.351, 0.884, 14.005], [8.546, 10.708, 15.247], [0.24, 9.629, 19.747], [10.201, 10.092, 17.061], [10.355, 2.126, 19.32], [9.112, 9.302, 13.875], [8.494, 5.509, 13.768], [3.202, 5.951, 14.509], [5.334, 8.256, 12.07], [2.236, 4.035, 14.941], [3.953, 7.962, 16.572]]}, "run_times": ["melt and quench of 2 cells with the learned potential PET-MAD, 64 runs (166 atoms): 2,189 to 5,757 s each on 4 vCPUs (AMD EPYC, Intel Xeon).", "r²SCAN relaxation, 128 runs (166 atoms): 149 to 872 s each on 16 vCPUs (AMD EPYC, Intel Xeon).", "HSE06 single point, 4 runs (166 atoms): 520 to 951 s each on 16 vCPUs (AMD EPYC, Intel Xeon)."]}